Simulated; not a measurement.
{"series": "Al(CH3CH(CH2)CH3)2* + CuCl* → Al(CH3CH(CH2)CH3)2Cl* + Cu* (CH3CH(CH2)CH3 is isobutyl, C4H9), on the clean faces of conductors", "what_changes": "the face", "about": "These values are gathered from the members' own records, and the series may have further members that aren't given here. A pair of members is compared in the methods that have both. The methods disagree on it if two put it in opposite orders, each by more than any stated margin, and it's otherwise too close to tell if one is within that margin. Signs are counted likewise. A percentage is null where the mean size is within the margin. Agreement between methods doesn't show that they're right.", "quantities": [{"quantity": "the reaction's energy, in eV", "methods_and_checks": ["Plane-wave PAW DFT. rev-vdW-DF2 made the structures and vibrations, from starts that learned potentials proposed, and r²SCAN+rVV10, optB88-vdW and RPBE are single points on those structures. optB88-vdW is close kin to rev-vdW-DF2, so their agreement shows little, and RPBE has no dispersion, so it binds large fragments too weakly. A star marks what is adsorbed. Each fragment is alone in its cell on a clean face, where a film that grows is crowded and rough. Energies are electronic, with no zero-point energy unless they say so. Against 9 binding energies of H, O and small molecules on Ru, Rh and Ir, derived from measurements, the mean absolute error was 0.33 eV (29% of the mean size) in rev-vdW-DF2, 0.49 (43%) in r²SCAN+rVV10, 0.33 (29%) in optB88-vdW and 0.29 (25%) in RPBE. In rev-vdW-DF2, all of them were too strong. RPBE's error is mostly that of NH₃ and two alkanes, which it binds too weakly or not at all. In rev-vdW-DF2, 7 differences between them of over 0.2 eV (0.61 on average) were 25% off, and 100% had the right sign. So rev-vdW-DF2 missed our pass mark (0.2 eV and 25%, with differences under 50% off and 85% right in sign). Trends between faces are barely tested. No measured case had a halogen, a precursor or a large ligand, or was on Mo or a compound. In all 26 whole reactions that were checked against tabulated enthalpies (of metal halides, carbonyls and RuO₄), all four methods put the way from the gaseous precursor to the film too far uphill, by a mean 1.6 to 1.9 eV a molecule (47% to 57% of the mean size). Their spread doesn't show this error, and how it's shared among the steps is unknown."], "members": [{"member": "η₂-CuAl(001)", "rev-vdW-DF2": 0.01, "r²SCAN+rVV10": 0.18, "optB88-vdW": -0.1, "RPBE": 0.12}, {"member": "θ-CuAl₂(001)", "note": "Cu* moves distant atoms of the slab by up to 0.63 Å, so its energy may include a change of the face itself.", "rev-vdW-DF2": -0.27, "r²SCAN+rVV10": -0.49, "optB88-vdW": -0.29, "RPBE": -0.07}, {"member": "θ-CuAl₂(101)", "rev-vdW-DF2": -0.19, "r²SCAN+rVV10": -0.18, "optB88-vdW": -0.21, "RPBE": -0.21}], "agreement": {"margin": 0.05, "all methods but RPBE": {"on_each_member's_sign": {"agree": 2, "disagree": 1}, "on_each_pair's_order": {"agree": 3, "disagree": 0}}, "all methods": {"on_each_member's_sign": {"agree": 2, "disagree": 1}, "on_each_pair's_order": {"agree": 2, "disagree": 1}}, "r²SCAN+rVV10 against rev-vdW-DF2": {"on_each_member's_sign": {"agree": 2, "disagree": 0, "too_close_to_tell": 1}, "on_each_pair's_order": {"agree": 3, "disagree": 0}, "mean_difference": -0.0133, "mean_absolute_difference_as_percent_of_the_mean_size": 85.1, "mean_absolute_difference_in_changes_between_members_as_percent_of_their_mean_size": 139.3}, "optB88-vdW against rev-vdW-DF2": {"on_each_member's_sign": {"agree": 2, "disagree": 0, "too_close_to_tell": 1}, "on_each_pair's_order": {"agree": 3, "disagree": 0}, "mean_difference": -0.05, "mean_absolute_difference_as_percent_of_the_mean_size": 31.9, "mean_absolute_difference_in_changes_between_members_as_percent_of_their_mean_size": 32.1}, "RPBE against rev-vdW-DF2": {"on_each_member's_sign": {"agree": 2, "disagree": 0, "too_close_to_tell": 1}, "on_each_pair's_order": {"agree": 2, "disagree": 1}, "mean_difference": 0.0967, "mean_absolute_difference_as_percent_of_the_mean_size": 70.2, "mean_absolute_difference_in_changes_between_members_as_percent_of_their_mean_size": 78.6}}}, {"quantity": "the barrier, as the rise from the reactants to the highest of them, the top and the products, in eV", "methods_and_checks": ["Plane-wave PAW DFT. rev-vdW-DF2 made the structures and vibrations, from starts that learned potentials proposed, and r²SCAN+rVV10, optB88-vdW and RPBE are single points on those structures. optB88-vdW is close kin to rev-vdW-DF2, so their agreement shows little, and RPBE has no dispersion, so it binds large fragments too weakly. A star marks what is adsorbed. Each fragment is alone in its cell on a clean face, where a film that grows is crowded and rough. Energies are electronic, with no zero-point energy unless they say so. Against 15 barriers of small molecules on Ru, Rh, Ir and NiAl, derived from measurements (three are those of functionals that match molecular beams, one of them RPBE), the mean absolute error was 0.41 eV (46% of the mean size) in rev-vdW-DF2, 0.50 (55%) in r²SCAN+rVV10, 0.35 (39%) in optB88-vdW and 0.16 (18%) in RPBE. On average rev-vdW-DF2 put the 7 from the gas 0.56 eV (77%) too low, the 5 splittings on the surface 0.29 eV (31%) too low and the 3 recombinations 0.28 eV (22%) too high. In rev-vdW-DF2, 29 differences between them of over 0.2 eV (0.87 on average) were 58% off, and 86% had the right sign. So rev-vdW-DF2 missed our pass mark (0.2 eV and 25%, with differences under 50% off and 85% right in sign). RPBE met it. Trends between faces are barely tested. No measured case had a halogen, a precursor or a large ligand, or was on Mo or a silicide. In all 26 whole reactions that were checked against tabulated enthalpies (of metal halides, carbonyls and RuO₄), all four methods put the way from the gaseous precursor to the film too far uphill, by a mean 1.6 to 1.9 eV a molecule (47% to 57% of the mean size). Their spread doesn't show this error, and how it's shared among the steps is unknown."], "members": [{"member": "η₂-CuAl(001)", "rev-vdW-DF2": 0.32, "r²SCAN+rVV10": 0.33, "optB88-vdW": 0.29, "RPBE": 0.34}, {"member": "θ-CuAl₂(001)", "note": "Cu* moves distant atoms of the slab by up to 0.63 Å, so its energy may include a change of the face itself. On a rigid slab the saddle has no imaginary mode, so its lowest one is left out of the rates. The top moves an atom of the slab by 0.8 Å, so it doesn't simply lie on the face as that was cut.", "r²SCAN+rVV10": 0.33, "optB88-vdW": 0.46, "RPBE": 0.71}, {"member": "θ-CuAl₂(101)", "rev-vdW-DF2": 0.02, "r²SCAN+rVV10": 0.06, "optB88-vdW": 0.0, "RPBE": 0.07}]}]}